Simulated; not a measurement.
{"material": "amorphous Ta₆₅Ir₂₁Si₁₄", "nominal_atomic_percent": {"Ir": 21.0, "Si": 14.0, "Ta": 65.0}, "how_its_cells_were_made": "The learned potential PET-MAD-S 1.6 cooled 6 melts of about 100 atoms (starting temperature 3300 to 3600 K) at 36 to 40 K/ps, with its pressure corrected to DFT's, to 45% of their starting temperature, and then to 300 K in a few ps. VASP, in r²SCAN at one k-point, without spin, then relaxed each glass's atoms and volume at 0 K. So fast a quench leaves more disorder than a real glass has, and the composition may really crystallise or unmix.", "cell": "Number 3 of 6. One cell's values scatter about the glass's.", "atoms_in_the_cell": {"Ir": 21, "Si": 14, "Ta": 65}, "structure": {"method": "A learned potential's quench, relaxed in r²SCAN by VASP.", "cubic_cell_side_angstrom": 11.929, "positions_angstrom": {"Ir": [[2.82, 11.17, 4.55], [8.43, 7.45, 5.49], [5.23, 4.45, 0.08], [8.92, 5.31, 9.73], [2.07, 5.41, 7.52], [5.39, 1.89, 0.75], [4.78, 6.62, 8.34], [6.63, 3.42, 7.13], [9.38, 4.99, 0.73], [0.86, 0.18, 2.64], [1.31, 10.01, 9.32], [5.7, 10.87, 1.14], [11.34, 10.49, 7.28], [3.39, 6.07, 3.94], [6.29, 8.25, 6.81], [7.2, 11.02, 3.62], [2.04, 8.45, 4.15], [7.0, 1.25, 8.99], [9.0, 8.78, 3.18], [8.21, 4.51, 4.74], [2.42, 5.81, 11.32]], "Si": [[4.71, 10.49, 3.33], [0.06, 5.88, 10.1], [4.55, 0.33, 8.22], [2.39, 10.2, 2.21], [0.29, 11.36, 5.04], [2.6, 5.25, 1.76], [4.74, 8.67, 1.55], [5.68, 9.52, 10.89], [10.14, 3.4, 5.82], [10.76, 9.99, 9.86], [10.78, 0.19, 1.36], [3.6, 4.85, 9.42], [6.16, 3.18, 4.75], [1.07, 6.93, 5.93]], "Ta": [[3.13, 0.58, 1.32], [2.55, 2.55, 7.69], [2.67, 0.58, 10.22], [1.23, 3.23, 2.55], [4.93, 10.53, 6.01], [4.74, 2.6, 9.71], [11.39, 4.51, 7.92], [4.69, 7.16, 11.1], [4.17, 4.36, 6.27], [4.47, 1.56, 5.9], [8.47, 5.42, 7.26], [10.42, 4.45, 3.21], [7.42, 8.58, 0.93], [10.54, 3.41, 10.57], [0.2, 4.87, 0.62], [10.59, 6.05, 5.47], [11.88, 9.47, 2.58], [5.62, 1.09, 3.31], [8.01, 6.36, 2.88], [5.26, 6.26, 2.13], [0.81, 4.16, 5.32], [0.64, 6.32, 3.37], [9.81, 11.23, 3.49], [0.61, 10.9, 11.83], [6.34, 4.8, 9.31], [8.45, 1.95, 3.93], [2.15, 11.82, 7.28], [6.22, 8.49, 3.92], [3.82, 7.49, 6.11], [11.08, 8.78, 5.18], [6.96, 3.64, 2.13], [11.31, 1.85, 4.02], [5.97, 5.88, 5.06], [4.08, 3.51, 3.22], [0.36, 8.14, 11.34], [2.13, 1.71, 4.71], [7.6, 2.87, 11.19], [4.05, 9.71, 8.73], [7.82, 0.57, 1.27], [9.16, 11.63, 8.35], [8.21, 10.07, 5.77], [3.2, 9.8, 11.54], [2.21, 7.8, 1.35], [9.07, 8.65, 8.02], [6.63, 10.49, 8.32], [1.36, 3.53, 9.91], [6.94, 7.75, 9.56], [2.98, 3.15, 0.21], [9.1, 2.61, 8.28], [11.64, 7.71, 8.25], [7.25, 5.97, 11.9], [8.11, 10.33, 10.6], [10.54, 7.17, 1.65], [0.55, 1.79, 0.09], [9.62, 7.59, 10.75], [9.87, 0.55, 5.95], [9.72, 0.69, 10.99], [11.91, 0.69, 9.38], [9.82, 2.56, 1.34], [9.97, 9.83, 0.59], [5.4, 0.1, 10.75], [7.07, 0.81, 6.23], [2.35, 7.45, 9.15], [0.06, 1.84, 6.88], [1.83, 9.33, 6.65]]}}, "density": {"method": "The volume that VASP's r²SCAN gave after the learned potential's quench.", "known_error": "Against 31 measured amorphous metals it was 3% high on average, and its root-mean-square error in a change was 9%.", "g_per_cm3": 15.8}, "resistivity": {"method": "Calculated by the Kubo–Greenwood formula, in r²SCAN without spin, by our plane-wave PAW DFT code, at 500 eV on a shifted 3×3×3 mesh. The formula's delta function is broadened to a half-width of 0.1 eV at 1/e of its height. The conductivity is averaged over the axes. The structure is VASP's relaxed one, with no thermal motion, so the temperature enters only by the Fermi function. Spin–orbit coupling, localisation beyond the cell, and a real sample's impurities, voids and surfaces are left out.", "known_error": "It narrowly missed our bar on 93 measured amorphous metals with under 40% of Mn, Fe and Co. It was about 10% low on average, and the root-mean-square error of the logarithm was 26% (32% among films), against 53% for one constant. By a split made afterwards, the 71 that are based on transition metals give 21% against 28%, with 83% of clearly different pairs in the right order, where our bar is 85%. All ten that measure over 300 µΩ cm came out at 0.4 to 0.7 of that. Only one of the 93 held nitrogen, and none was a boride or phosphide of an early transition metal.", "at_300_k_microohm_cm": 185.0, "at_other_broadenings_microohm_cm": {"0.05 eV": 194.0, "0.2 eV": 184.0, "0.4 eV": 171.0}, "notes_on_the_results": {"cautions": ["Among the checked alloys that were calculated at 100 to 200 µΩ cm, one constant did as well as this method (22%), so a small difference from another such alloy may not be real."]}}, "density_of_states": {"method": "Our sums over the same levels, in r²SCAN without spin, by our plane-wave PAW DFT code, each broadened by exp(−x²/s²) with s = 0.15 eV, and counting both spins.", "known_error": "It wasn't checked against measurements. A measured Sommerfeld coefficient is larger than the bare one, by the electrons' coupling to vibrations and spins.", "at_the_fermi_level_per_ev_and_atom": 0.61}, "run_times": ["r²SCAN ground state and Kubo–Greenwood sums in our DFT code (100 atoms): 329 s on 16 vCPUs (AMD EPYC)."]}